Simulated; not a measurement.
{"formula": "Sr2PdBr", "space_group": "P2_1/m", "property": "optical response and colour of a metal", "method": {"name": "r²SCAN+rVV10", "program": "dft", "known_error": "In our tests on 21 metals, its reflectance near 633 nm missed the measured one by 4 percentage points in the median, but by 19 to 28 in copper, TiN and AuAl₂, and in an earlier test by 38 in VN."}, "notes": ["The spectrum is that of independent particles, without local fields or spin–orbit coupling. The free electrons' damping isn't calculated, but taken as 0.1 eV. The transitions between bands are smeared by 0.1 eV, and their lifetimes, which would smooth peaks and dips, are left out.", "A reflectance is a flat surface's at normal incidence, and the colour is that of its mirror reflection in daylight. They and ε are means over polarisations. The film is free-standing and has that mean ε, and the sunlight is AM1.5G. The sphere is far smaller than the wavelength, and a value for a range is a mean over photon energy. The dip is the lowest clear local minimum from 390 to 750 nm, and its place is only rough.", "The lowest plasmon is taken as the first energy at which ε₁ rises through zero with an ε₂ under 2, or under 5 if that zero is sharp. The strongest peak of energy loss can lie far higher. Over 8 eV ε₁ often grazes zero, so the plasmon can be many eV wide, and another zero could have counted. Its energy hasn't been tested against measurement."], "values": {"unscreened_plasma_energy_of_free_electrons_eV": 2.41, "least_unscreened_plasma_energy_over_polarisations_eV": 1.45, "polarisation_of_plasmon_and_onset": "in the direction in which the crystal conducts best", "lowest_plasmon_eV": 8.33, "interband_onset_eV": null, "reflectance_percent": {"450 nm": 24, "550 nm": 27, "633 nm": 37, "650 nm": 39}, "permittivity_at_633_nm": {"ε1": 0.56, "ε2": 6.2}, "dip_in_reflectance": {"wavelength_nm": 400, "reflectance_percent": 23}, "interband_ε2": {"0.5 eV": 31, "0.75 eV": 14, "1 eV": 8.1, "1.25 eV": 8.3, "1.5 eV": 5.8, "2 eV": 5.8, "3 eV": 4.5, "5 eV": 2.5}, "colour_CIELAB": {"L*": 60, "a*": 6, "b*": 7, "C*": 9}, "sunlight_absorbed_by_an_opaque_piece_percent": 60, "daylight_through_a_10_nm_film_percent": 60, "width_of_hyperbolic_range_eV": 0.24, "absorption_of_a_small_sphere_in_water_um2_per_um3": {"400 to 700 nm": 27, "700 to 1350 nm": 13}, "mean_interband_ε2_from_800_to_2500_nm": 12}, "structure": {"cell": {"a": 6.247, "b": 4.433, "c": 8.903, "beta": 100.54}, "sites": [["Sr", "2e", 0.1798, 0.25, 0.1444], ["Sr", "2e", 0.298, 0.25, 0.7143], ["Pd", "2e", 0.6432, 0.25, 0.0437], ["Br", "2e", 0.7656, 0.25, 0.5681]], "relaxed_in": "r²SCAN+rVV10", "starting_structure": "a guess, made by putting other elements into another crystal's structure, and relaxing or resizing it with learned potentials"}, "ground_state": {"method": "r²SCAN+rVV10", "program": "dft", "energy_above_hull_meV_per_atom": 18, "magnetic_order": "none"}, "notes_on_the_results": {"notes": ["The free electrons' plasma energy is 2.41 eV (3.1 along b, 2.4 along a and 1.4 perpendicular to the ab plane). The plasmon is given for light polarised in the direction in which the crystal conducts best. That polarisation's ε₁ first rises through zero at 1.11 eV, but with an ε₂ of 9.0 that is too damped to count as a plasmon. The lowest zero that is sharp, or has little loss, is the plasmon at 8.33 eV.", "Up to 8 eV, the mean ε₂ of the transitions between bands has a local peak of 3.8 at 7.6 eV. For light polarised in the direction in which the crystal conducts best, the ε₂ of the transitions between bands is already over 1 at 0.3 eV, the lowest energy that is looked at, so no onset is given. A clear window, in which it stays under 1 just above the plasmon, is looked for only where the plasmon lies under 5 eV.", "At 633 nm, by axis, ε is −2.0 + 4.7i along a, −0.85 + 4.6i along b and 4.5 + 9.5i perpendicular to the ab plane. Depending on the polarisation, the reflectance runs from 34 to 41%, a contrast of 6 points by the unrounded values.", "Between 0.5 and 5 eV, a small sphere of it in water absorbs with its most prominent peak at 4.31 eV, where its cross-section for each volume is 51 μm² per μm³ and ε is −0.45 + 4.3i for the polarisation that absorbs most. The sphere's plasmon needs ε₁ near −3.5 and a small ε₂.", "From 0.63 eV to 0.87 eV the crystal is hyperbolic: ε₁ is negative for one polarisation and positive for another, and in both larger in size than ε₂. The loss matters least at 0.76 eV, where ε is −20 + 7.9i along b and 8.3 + 6.5i nearly perpendicular to the ab plane. Its lower end is set by the positive ε₁, and just beyond it ε is 6.8 + 7.1i nearly perpendicular to the ab plane. Its upper end is set by the positive ε₁, and just beyond it ε is 7.7 + 7.9i nearly perpendicular to the ab plane."]}, "run_times": {"this_property": ["r²SCAN+rVV10 single point with independent-particle optics (8 atoms, 252 k-points, 142 bands, k·p interpolation between the k-points): 85 s on 16 vCPUs (Intel Xeon)."]}}